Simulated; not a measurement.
{"formula": "Sr2Ti2O5", "space_group": "Pbam", "property": "magnetic moments under pressure", "method": {"name": "r²SCAN+U (U = 1.4 eV on Ti), from cells of slightly less and more volume with the shape and atoms relaxed, at 0 K", "program": "dft", "known_error": "In our tests of r²SCAN on three strongly magnetic metals, the net moment's fall with pressure was within 12% of the measured one in two of them, but three times too small in YFe₂, and in 29 crystals whose d ln m/d ln V was 1 or more, another meta-GGA found no magnetic order in half, and typically differed by a factor of two in the rest."}, "notes": ["The remaining notes are on the crystal's structure and ground state.", "r²SCAN+U can choose the wrong magnetic order, or give one to a crystal that really has none.", "A U can give moments to a compound with one d electron that really has none, as it does the metal SrVO₃, and VO₂, whose ions really pair."], "caution": "The crystal's structure or ground state is in some doubt; see the notes after the results.", "structure": {"cell": {"a": 5.559, "b": 11.06, "c": 3.873}, "sites": [["Sr", "4g", 0.2227, 0.1302, 0], ["Ti", "4h", 0.2352, 0.377, 0.5], ["O", "2b", 0, 0, 0.5], ["O", "4g", 0.202, 0.3939, 0], ["O", "4h", 0.0411, 0.742, 0.5]], "relaxed_in": "r²SCAN+U (U = 1.4 eV on Ti)", "starting_structure": "a calculated one from the Open Quantum Materials Database"}, "values": {"log_moment_slope_with_log_volume": 0.17, "hydrostatic_bulk_modulus_GPa": 116}, "ground_state": {"method": "r²SCAN+U", "program": "dft", "energy_above_hull_meV_per_atom": 71, "magnetic_order": "antiferromagnetic"}, "notes_on_the_results": {"notes": ["With 2% less and more volume (steps of 0.02 in ln V), and the shape and atoms relaxed, in the same magnetic order, the pressure changes by +2.41 and −2.24 GPa, which is a bulk modulus of 116 GPa. Each 1% of volume changes a by 0.40%, b by 0.45% and c by 0.15%.", "The integral of the spin density's size, which is 0.22 μB per atom, changes by −0.32% when squeezed and by +0.38% when stretched, so d ln m/d ln V is 0.17.", "The remaining notes are on the crystal's structure and ground state.", "Another structure of this formula, one from the Materials Project in space group Cm, lies 8 meV per atom below the crystal.", "The lowest calculated mixture of competing phases rests on the fitted energy of Ti, with which that metal's compounds are usually off by 0.1 eV for each of its atoms, and seldom by over 0.3. Alloys and other metal-rich compounds of Ti are left out in r²SCAN+U, and one of them might lower the mixture.", "The crystal comes out as a metal with its U, which suits insulators: a U favours moments, and an order of charges or orbitals that would open a gap can be missed."]}, "run_times": {"this_property": ["r²SCAN+U relaxation in a fixed cell, 6 runs (36 atoms, 90 k-points, spin-polarised): from 50 s (2 steps) to 2.6 min (5 steps) on 16 vCPUs (Intel Xeon), summing to 12 min."]}}